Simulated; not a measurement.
{"formula": "Cu2ZnSnSe2S2", "space_group": "Fmm2", "property": "lattice thermal conductivity", "of": {"temperature_K": 300}, "method": {"name": "the phonons' Boltzmann equation with three-phonon, four-phonon and isotope scattering, and wave-like tunnelling between branches, on forces from r²SCAN", "program": "The DFT code, phono3py 4.13 and FourPhonon 1.3, with our own scripts for the force constants", "known_error": "In our test of r²SCAN near 300 K on 44 crystals that are bonded in three dimensions, it lay typically 13% above single crystals' measured values and 50% above polycrystals', and one in ten was off by a factor of 2."}, "notes": ["Se and S are ordered here on sites with like surroundings, over which a real sample may mix them at random. The conductivity is the ordered model's. Scattering by disorder is left out, so the disordered alloy's may be several times lower, above all where it mixes unlike masses.", "The conductivity is a mean over directions, for the perfect lattice as it is at 0 K, whether or not that survives to this temperature.", "The force constants were fitted to the forces in 178 randomly displaced supercells, without the long-range forces of Born charges, for which the crystal's gap in r²SCAN is too narrow.", "The strongest bonds set the cubic forces' share, which says little of a loosely held atom.", "The carriers' medians are weighted by the heat that each mode carries, and that of the free path needn't be the product of the other two. These medians follow whichever modes still carry the heat, so more scattering can raise them.", "Branches are counted from the lowest at each wavevector.", "The phonons' mesh has 1,260 wavevectors, and a listed mode's share of the heat is that of all its equivalent wavevectors together. The modes nearest Γ also stand for the longer waves that the mesh misses, so their shares, and those of the lowest frequencies, depend on the mesh. The four-phonon rates are sampled at random, so the lifetime and share of a mode that is scattered mostly that way can be far off.", "Tunnelling between branches is in the conductivity, and is left out of the shares of the heat and of the medians.", "The grains' walls are taken to scatter every phonon. The values by axis within one grain have the bulk crystal's tunnelling.", "Wavevectors q are in the reciprocal axes of the conventional cell.", "The values leave out spin–orbit coupling.", "The remaining notes are on the crystal's structure and ground state.", "r²SCAN puts Cu's and Ag's filled d levels too high, so such a compound's gap is typically 0.6 to 1.1 eV too narrow, and can close."], "values": {"conductivity_W_per_m_K": 7.2, "conductivity_by_axis_W_per_m_K": {"a": 7.2, "b": 8.1, "c": 6.2}, "isotopically_pure_conductivity_W_per_m_K": 7.3, "conductivity_in_100_nm_grains_W_per_m_K": 3.0, "conductivity_by_axis_within_one_100_nm_grain_W_per_m_K": {"a": 3.1, "b": 3.4, "c": 2.4}, "frequency_below_which_heat_is_carried_in_100_nm_grains_cm-1": {"50%": 49, "90%": 94}, "percent_of_heat_by_the_lowest_three_branches_in_100_nm_grains": 71, "lattice_thermal_diffusivity_mm2_per_s": 4.0, "isochoric_heat_capacity_MJ_per_m3_K": 1.81, "heat_carriers": {"median_free_path_nm": 200, "median_speed_km_per_s": 2.3, "median_lifetime_ps": 79, "percent_of_heat_capacity_that_carries_half_the_heat": 0.35}, "frequency_below_which_heat_is_carried_cm-1": {"50%": 33, "90%": 73}, "percent_of_heat_by_frequency_cm-1": {"0 to 20": 20, "20 to 30": 26, "30 to 40": 15, "40 to 50": 16, "50 to 60": 7, "60 to 70": 4, "70 to 80": 3, "80 to 90": 2, "over 90": 5}, "percent_of_heat_by_branch": {"1": 29, "2": 30, "3": 28, "4": 1, "5": 1, "6": 3, "7 to 24": 7}, "modes_that_carry_the_most_heat": [{"branch": 3, "at": "q = (0, 1/7, 0)", "equivalent_wavevectors": 2, "frequency_cm-1": 30, "speed_km_per_s": 4.8, "lifetime_ps": 170, "percent_of_heat": 4.4}, {"branch": 3, "at": "q = (0, 0, 1/5)", "equivalent_wavevectors": 2, "frequency_cm-1": 25, "speed_km_per_s": 4.2, "lifetime_ps": 200, "percent_of_heat": 3.9}, {"branch": 3, "at": "q = (1/9, 0, 0)", "equivalent_wavevectors": 2, "frequency_cm-1": 22, "speed_km_per_s": 4.5, "lifetime_ps": 230, "percent_of_heat": 3.7}, {"branch": 3, "at": "q = (1/9, 1/7, 0)", "equivalent_wavevectors": 4, "frequency_cm-1": 33, "speed_km_per_s": 4.3, "lifetime_ps": 110, "percent_of_heat": 3.6}, {"branch": 3, "at": "q = (0, 1/7, 1/5)", "equivalent_wavevectors": 4, "frequency_cm-1": 41, "speed_km_per_s": 4.7, "lifetime_ps": 85, "percent_of_heat": 3.3}, {"branch": 2, "at": "q = (1/9, 0, 0)", "equivalent_wavevectors": 2, "frequency_cm-1": 13, "speed_km_per_s": 2.7, "lifetime_ps": 510, "percent_of_heat": 3.0}, {"branch": 2, "at": "q = (1/9, 1/7, 0)", "equivalent_wavevectors": 4, "frequency_cm-1": 21, "speed_km_per_s": 2.7, "lifetime_ps": 210, "percent_of_heat": 2.7}, {"branch": 1, "at": "q = (1/9, 1/7, 1/5)", "equivalent_wavevectors": 8, "frequency_cm-1": 18, "speed_km_per_s": 2.0, "lifetime_ps": 190, "percent_of_heat": 2.3}], "heat_capacity_weighted_anharmonic_linewidth_percent_of_frequency": 2.4, "cubic_forces_at_classical_thermal_displacements_percent_of_harmonic": 22, "four_phonon_percent_of_heat_carrying_phonons_scattering": 17, "tunnelling_percent_of_conductivity": 2}, "structure": {"cell": {"a": 7.794, "b": 7.877, "c": 11.151}, "sites": [["Cu", "8b", 0.25, 0.25, 0], ["Zn", "4a", 0, 0, 0.2283], ["Sn", "4a", 0, 0, 0.7349], ["Se", "8c", 0, 0.2388, 0.3705], ["S", "8d", 0.2447, 0, 0.1036]], "relaxed_in": "r²SCAN", "starting_structure": "a calculated one from the Materials Project"}, "ground_state": {"method": "r²SCAN", "program": "dft", "energy_above_hull_meV_per_atom": 21, "magnetic_order": "none"}, "notes_on_the_results": {"notes": ["The conductivity would be 22% higher without four-phonon scattering, and unchanged in the relaxation-time approximation.", "Our own correction for the longest sound waves, which phono3py's mesh samples poorly, gives 17% of the conductivity.", "Tunnelling isn't calculated again for the mean values without four-phonon scattering, with one isotope of each element and in grains, but is held at 0.12 W/(m K).", "By the fitted force constants, the lowest optical mode at Γ is 63 cm⁻¹, moving the atoms mostly along a, with 32% of its kinetic energy on Cu, 26% on Sn, 18% on Zn and 16% on Se; and the lowest mode of the waves that double the cell, at the zone-boundary point q = (1, 0, 0), is 46 cm⁻¹, moving the atoms mostly along a, with 55% of its kinetic energy on Cu and 45% on Se.", "A separate calculation of its harmonic spectrum, by frozen waves, found no imaginary mode at its own wavevectors."]}, "run_times": {"this_property": ["Drawing of randomly displaced supercells: 1 s on 4 vCPUs (AMD EPYC).", "r²SCAN single point, 182 runs: from 17 s (24 atoms, 32 k-points) to 92 s (40 atoms, 32 k-points) on 16 vCPUs, summing to 94 min.", "phono3py and FourPhonon, phonon Boltzmann transport with three-phonon scattering and randomly sampled four-phonon processes, after a fit of force constants to given forces (8 atoms, 1,260 three-phonon q-points): 2.8 min on 16 vCPUs (Intel Xeon).", "Together these used 26 vCPU-hours."]}}